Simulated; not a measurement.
{"formula": "Rb2KGaAs2", "space_group": "Ibam", "property": "spin–orbit splittings at the band edges", "method": {"name": "r²SCAN with spin–orbit coupling", "program": "dft", "known_error": "In our tests on 11 semiconductors with no atom heavier than tellurium, r²SCAN's split-off energies were typically 5% under the measured ones (in Carrier and Wei, arXiv:cond-mat/0403409), while its gaps are usually too narrow, and its spin splittings have had only one test against measurement (Sakano et al., arXiv:1205.3005)."}, "notes": ["The bands, and so the gap, were made self-consistent with spin–orbit coupling, with no atom moved.", "The crystal has an inversion, which with time reversal keeps every level twofold, so no band's spins are split.", "Coordinates of k are in the reciprocal axes of the conventional cell."], "caution": "The crystal's structure or ground state is in some doubt; see the notes after the results.", "structure": {"cell": {"a": 7.657, "b": 14.856, "c": 6.785}, "sites": [["Rb", "8j", 0.2269, 0.3254, 0], ["K", "4a", 0, 0, 0.25], ["Ga", "4b", 0.5, 0, 0.25], ["As", "8j", 0.1803, 0.5889, 0]], "relaxed_in": "r²SCAN+rVV10", "starting_structure": "a calculated one from the Alexandria database"}, "values": {"r²SCAN_gap_without_the_coupling_eV": 0.96, "r²SCAN_gap_with_the_coupling_eV": 0.95, "valence_top_at": "near k = (0, 0.5, 0)", "conduction_bottom_at": "Γ", "valence_spin_splitting_meV": 0, "valence_spin_splitting_coefficient_α_eV_Å": 0, "conduction_spin_splitting_meV": 0, "conduction_spin_splitting_coefficient_α_eV_Å": 0}, "ground_state": {"method": "r²SCAN+rVV10", "program": "dft", "energy_above_hull_meV_per_atom": 0, "magnetic_order": "none"}, "notes_on_the_results": {"notes": ["Without the coupling, neither edge is a threefold level that lies clear of the other bands, so no split-off energy is given.", "The remaining notes are on the crystal's structure and ground state.", "At its size, the gap in r²SCAN+rVV10 is typically 20 to 40% too narrow, by our tests, and can be under half the real one."]}, "run_times": {"this_property": ["r²SCAN single point, 2 runs (12 atoms): 11 s (32 k-points) and 25 s (96 k-points) on 4 vCPUs.", "r²SCAN single point with band energies (12 atoms, 72 k-points, bands at 80 k-points): 11 s on 16 vCPUs (AMD EPYC).", "r²SCAN single point with band energies (12 atoms, 72 k-points, bands at 17 k-points): 17 s on 4 vCPUs (AMD EPYC).", "r²SCAN+SOC single point with band energies (12 atoms, 48 k-points, with a search for the band edges over many further k-points): 19 s on 16 vCPUs (AMD EPYC).", "Together these used 12 vCPU-minutes."]}}